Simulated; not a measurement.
{"material": "Pt₅Ga₃ on InGaAs₂(110)", "family": "metallic compounds on III–V and II–VI semiconductors", "design": {"semiconductor": "InGaAs2", "face": "(110)", "contact": "Pt5Ga3"}, "name": "Pt₅Ga₃ on InGaAs₂(110)", "semiconductor": "InGaAs2", "semiconductor_face": "(110)", "contact": "Pt5Ga3", "contact_structure": "relaxed from COD 1523253", "contact_space_group": "Cmmm", "spin": "none, so any magnetic order is left out", "terminating_element": null, "segregated_element": null, "method": "Periodic cells of alternating semiconductor and contact, each with two interfaces and its own orientation of the contact, which takes the strain. The learned potential PET-MAD chose each cell's endings and arrangement. Our DFT code then relaxed all but the semiconductor's middle in r²SCAN (PAW, 480 eV). A barrier joins r²SCAN's Fermi level to the bulk's HSE06 band edges through the electrostatic potential in that middle, with spin–orbit coupling in the valence edge. It and the interface energy are means of the cell's two interfaces. The interface energy is against the bulk semiconductor and the strained contact, whose strain energy is the learned potential's, at the chemical potentials given, which are in the middle of any range that is left free, and against the pure element for any added atoms. That with no reservoir has each cell at the potentials that favour it least, of those that the two crystals allow with the difference between the two mixed elements held as given. A relaxation has settled once its forces are under 0.12 eV/Å and the next step promises under 0.03 eV, or once they are under 0.35 eV/Å and two steps have gained under 0.03 eV.", "check_against_measurements": {"summary": "This method failed its comparison with measurements on such contacts. Against 47 published barriers of cleanly laid contacts on III–V crystals, nearly all pure metals and two on an antimony-covered face, it was 0.30 eV off (root mean square), and 0.19 eV too low on average. The difference between two contacts on one crystal was 0.22 eV off, which is worse than the 0.17 eV of predicting none, though the difference between two semiconductors under one metal did beat that. These compounds, the ordered alloys and interface energies are unchecked. So these values are this method's, and aren't known to be a real contact's.", "properties": {}}, "notes": ["arsenic's chemical potential is against its layers as r²SCAN relaxed them, which lie much further apart than in grey arsenic", "every interface is clean and at 0 K; the search lets the outer 3 to 4 Å of each crystal mix, which for a reactive metal can take up most or all of the contact, as that may be only 11 Å thick", "the search is short and can miss the lowest arrangement, and the barriers have no image lowering or band bending", "the k-mesh is shifted to leave out the zone's centre, so states at a band's very edge aren't sampled; a negative barrier means that the Fermi level lies in the band, and its size is rough", "VASP supplied the band edges' small steps from the k-mesh to the true extrema, and the spin–orbit shift", "the two mixed elements' chemical potentials differ as the energies of formation of InAs and GaAs do, or as nearly as the contact allows", "InGaAs₂ is an ordered crystal, which stands for the alloy with equal parts"], "caution": "Some of these results are doubtful; see the notes after them.", "electron_barrier_eV": 0.05, "hole_barrier_eV": 0.47, "hse06_band_gap_eV": 0.52, "interface_energy_J_per_m2": 0.55, "interface_energy_with_no_reservoir_J_per_m2": 0.64, "values_are": "means over the cells", "cells_without_a_result": 0, "barrier_standard_error_eV": 0.08, "barrier_standard_error_is": "from the difference between a cell's two interfaces", "chemical_potentials_against_the_elements_eV": {"In": -0.36, "Ga": -0.49, "As": -0.36, "Pt": -0.65}, "cells": [{"contact_face": "(100)", "contact_strains_percent": [3.5, -0.3], "area_angstrom2": 98.4, "formula": "As52Ga60In28Pt48", "electron_barrier_eV": 0.07, "hole_barrier_eV": 0.45, "interface_energy_J_per_m2": 0.61, "k_mesh": [4, 2, 1], "largest_force_eV_per_angstrom": 0.062, "relaxation_settled": true, "thickest_mixed_layer_angstrom": 0.0, "contact_atoms": 84, "contact_atoms_over_3.6_angstrom_from_the_semiconductors": 57, "structure_from_the_learned_potential": {"lattice_angstrom": [[8.308, 0.0, 0.0], [0.0, 11.84, 0.0], [3.5, -4.362, 40.954]], "species": ["Pt", "Pt", "Pt", "Pt", "Pt", "Pt", "Pt", "Pt", "Pt", "Pt", "Pt", "Ga", "Ga", "Ga", "Pt", "Ga", "Ga", "Ga", "Pt", "Ga", "Ga", "Pt", "Ga", "Pt", "Pt", "In", "As", "As", "In", "In", "As", "In", "As", "Ga", "Ga", "As", "As", "Ga", "As", "As", "Ga", "As", "As", "As", "As", "In", "In", "In", "In", "Ga", "Ga", "Ga", "Ga", "As", "As", "As", "As", "As", "In", "As", "In", "As", "In", "As", "In", "Ga", "As", "Ga", "As", "Ga", "As", "Ga", "As", "As", "In", "As", "In", "As", "In", "As", "In", "Ga", "As", "Ga", "As", "Ga", "As", "Ga", "As", "As", "In", "As", "In", "As", "In", "As", "In", "Ga", "As", "Ga", "As", "Ga", "As", "Ga", "As", "As", "As", "As", "As", "In", "In", "In", "In", "Ga", "As", "Ga", "Ga", "As", "Ga", "As", "As", "As", "As", "In", "As", "In", "In", "As", "In", "Pt", "Ga", "Ga", "Ga", "Pt", "Pt", "Ga", "Ga", "Pt", "Ga", "Ga", "Ga", "Ga", "Pt", "Pt", "Pt", "Pt", "Pt", "Pt", "Pt", "Pt", "Pt", "Pt", "Ga", "Ga", "Ga", "Pt", "Pt", "Pt", "Ga", "Ga", "Ga", "Ga", "Ga", "Ga", "Pt", "Pt", "Pt", "Pt", "Pt", "Pt", "Pt", "Pt", "Pt", "Pt", "Pt", "Pt", "Ga", "Ga", "Ga", "Pt", "Pt", "Pt", "Ga", "Ga", "Ga", "Ga", "Ga", "Ga"], "cartesian_positions_angstrom": [[1.854, 0.727, -18.403], [2.026, 4.469, -18.281], [2.007, 8.484, -18.178], [8.221, 6.435, -17.95], [4.067, 2.492, -17.933], [8.126, 2.654, -18.058], [8.359, 10.545, -17.751], [3.814, 10.678, -17.804], [3.977, 6.43, -17.665], [6.164, 0.574, -17.942], [6.07, 4.616, -17.383], [6.064, 10.166, -16.772], [0.214, 8.443, -16.35], [3.702, 8.554, -16.269], [6.029, 7.746, -16.255], [3.522, 4.368, -16.21], [0.361, 4.392, -16.297], [6.142, 2.428, -16.288], [1.92, 2.315, -16.15], [0.266, 0.476, -15.881], [3.678, 0.538, -15.879], [2.05, 10.171, -15.287], [5.709, 5.582, -15.099], [6.11, 0.272, -15.012], [8.075, 6.331, -14.942], [1.643, 7.934, -13.864], [8.179, 10.759, -13.755], [4.265, 10.667, -13.772], [6.301, 8.736, -13.773], [1.993, 2.884, -13.632], [4.233, 4.512, -13.45], [6.266, 2.694, -13.488], [8.268, 4.544, -13.262], [4.127, 11.788, -11.508], [0.044, 11.834, -11.476], [2.108, 1.379, -11.492], [6.258, 7.35, -11.478], [4.218, 5.945, -11.395], [2.083, 7.232, -11.399], [6.231, 1.278, -11.339], [8.278, 5.896, -11.234], [0.016, 10.482, -9.385], [4.144, 10.496, -9.378], [4.172, 4.56, -9.342], [8.299, 4.52, -9.23], [6.221, 8.918, -9.379], [2.093, 2.959, -9.377], [2.088, 8.904, -9.358], [6.221, 2.934, -9.306], [0.012, 11.832, -7.281], [4.147, 11.833, -7.272], [4.162, 5.929, -7.261], [-0.0, 5.942, -7.226], [6.233, 7.308, -7.294], [2.084, 1.367, -7.288], [2.084, 7.292, -7.285], [6.231, 1.336, -7.249], [0.0, 10.478, -5.193], [6.231, 8.88, -5.193], [0.0, 4.557, -5.193], [6.231, 2.96, -5.193], [4.154, 10.478, -5.193], [2.077, 8.88, -5.193], [4.154, 4.557, -5.193], [2.077, 2.96, -5.193], [0.0, 0.0, -3.116], [6.231, 7.283, -3.116], [0.0, 5.92, -3.116], [6.231, 1.363, -3.116], [4.154, 0.0, -3.116], [2.077, 7.283, -3.116], [4.154, 5.92, -3.116], [2.077, 1.363, -3.116], [0.0, 10.478, -1.038], [6.231, 8.88, -1.038], [0.0, 4.557, -1.038], [6.231, 2.96, -1.038], [4.154, 10.478, -1.038], [2.077, 8.88, -1.038], [4.154, 4.557, -1.038], [2.077, 2.96, -1.038], [0.0, 0.0, 1.038], [6.231, 7.283, 1.038], [0.0, 5.92, 1.038], [6.231, 1.363, 1.038], [4.154, 0.0, 1.038], [2.077, 7.283, 1.038], [4.154, 5.92, 1.038], [2.077, 1.363, 1.038], [0.0, 10.478, 3.116], [6.231, 8.88, 3.116], [0.0, 4.557, 3.116], [6.231, 2.96, 3.116], [4.154, 10.478, 3.116], [2.077, 8.88, 3.116], [4.154, 4.557, 3.116], [2.077, 2.96, 3.116], [0.0, 0.0, 5.193], [6.231, 7.283, 5.193], [0.0, 5.92, 5.193], [6.231, 1.363, 5.193], [4.154, 0.0, 5.193], [2.077, 7.283, 5.193], [4.154, 5.92, 5.193], [2.077, 1.363, 5.193], [4.128, 10.397, 7.179], [4.138, 4.556, 7.249], [0.013, 10.445, 7.284], [0.012, 4.62, 7.316], [6.267, 3.014, 7.238], [2.045, 2.965, 7.284], [6.24, 8.857, 7.3], [2.04, 8.809, 7.314], [4.267, 11.845, 9.115], [6.323, 1.328, 9.226], [4.127, 5.912, 9.307], [0.091, 11.811, 9.35], [2.162, 1.336, 9.347], [8.176, 5.902, 9.472], [6.159, 7.315, 9.446], [2.014, 7.258, 9.486], [4.295, 10.667, 11.215], [4.116, 4.409, 11.256], [2.156, 9.148, 11.297], [8.062, 4.36, 11.45], [1.897, 2.855, 11.466], [6.035, 2.539, 11.53], [8.102, 10.567, 11.612], [6.087, 8.765, 11.664], [5.367, 12.126, 12.985], [4.907, 5.709, 13.135], [7.832, 0.415, 13.585], [2.874, 12.073, 13.582], [1.301, 9.95, 13.658], [1.296, 2.195, 13.912], [8.037, 4.363, 13.981], [8.217, 7.9, 13.979], [5.753, 7.76, 14.112], [3.277, 3.799, 14.292], [3.322, 8.433, 14.17], [5.432, 10.324, 14.73], [5.403, 1.9, 14.785], [5.672, 4.39, 15.09], [3.593, 6.176, 15.342], [3.093, 10.537, 15.668], [7.557, 9.605, 15.763], [7.71, 6.2, 15.746], [7.587, 2.513, 15.781], [3.14, 1.665, 15.851], [0.675, 11.974, 15.874], [1.545, 4.249, 16.037], [1.618, 8.039, 15.992], [7.001, 12.032, 17.409], [7.157, 4.176, 17.658], [7.086, 7.991, 17.608], [5.39, 2.195, 17.447], [5.424, 6.032, 17.481], [5.325, 10.058, 17.348], [3.639, 11.979, 17.704], [3.659, 4.157, 17.464], [3.742, 8.003, 17.386], [1.168, 2.136, 17.499], [1.24, 6.162, 17.592], [1.176, 10.033, 17.52], [1.174, 12.032, 19.03], [1.093, 4.119, 19.052], [1.098, 8.067, 19.175], [3.214, 2.216, 19.277], [3.224, 6.092, 19.382], [3.251, 9.942, 19.246], [7.38, 2.13, 19.459], [7.416, 6.078, 19.582], [7.374, 10.092, 19.288], [5.286, 12.093, 19.63], [5.261, 4.106, 19.69], [5.322, 8.022, 19.546], [2.962, 12.091, 21.138], [3.055, 4.032, 21.301], [3.033, 8.035, 21.126], [1.212, 2.206, 21.286], [1.269, 5.766, 21.385], [1.212, 10.184, 21.114], [7.819, 12.079, 21.292], [7.756, 4.028, 21.385], [7.759, 8.097, 21.204], [5.397, 2.152, 21.274], [5.359, 6.091, 21.202], [5.351, 10.078, 21.0]]}, "structure_relaxed_in_r2scan": {"lattice_angstrom": [[8.308, 0.0, 0.0], [0.0, 11.84, 0.0], [3.495, -4.386, 40.941]], "species": ["Pt", "Pt", "Pt", "Pt", "Pt", "Pt", "Pt", "Pt", "Pt", "Pt", "Pt", "Ga", "Ga", "Ga", "Pt", "Ga", "Ga", "Ga", "Pt", "Ga", "Ga", "Pt", "Ga", "Pt", "Pt", "In", "As", "As", "In", "In", "As", "In", "As", "Ga", "Ga", "As", "As", "Ga", "As", "As", "Ga", "As", "As", "As", "As", "In", "In", "In", "In", "Ga", "Ga", "Ga", "Ga", "As", "As", "As", "As", "As", "In", "As", "In", "As", "In", "As", "In", "Ga", "As", "Ga", "As", "Ga", "As", "Ga", "As", "As", "In", "As", "In", "As", "In", "As", "In", "Ga", "As", "Ga", "As", "Ga", "As", "Ga", "As", "As", "In", "As", "In", "As", "In", "As", "In", "Ga", "As", "Ga", "As", "Ga", "As", "Ga", "As", "As", "As", "As", "As", "In", "In", "In", "In", "Ga", "As", "Ga", "Ga", "As", "Ga", "As", "As", "As", "As", "In", "As", "In", "In", "As", "In", "Pt", "Ga", "Ga", "Ga", "Pt", "Pt", "Ga", "Ga", "Pt", "Ga", "Ga", "Ga", "Ga", "Pt", "Pt", "Pt", "Pt", "Pt", "Pt", "Pt", "Pt", "Pt", "Pt", "Ga", "Ga", "Ga", "Pt", "Pt", "Pt", "Ga", "Ga", "Ga", "Ga", "Ga", "Ga", "Pt", "Pt", "Pt", "Pt", "Pt", "Pt", "Pt", "Pt", "Pt", "Pt", "Pt", "Pt", "Ga", "Ga", "Ga", "Pt", "Pt", "Pt", "Ga", "Ga", "Ga", "Ga", "Ga", "Ga"], "cartesian_positions_angstrom": [[1.898, 0.727, -18.404], [2.009, 4.454, -18.291], [1.994, 8.523, -18.179], [8.18, 6.426, -17.966], [4.104, 2.484, -17.892], [8.119, 2.644, -18.044], [8.351, 10.549, -17.779], [3.869, 10.67, -17.862], [3.989, 6.449, -17.757], [6.172, 0.572, -17.943], [6.068, 4.604, -17.378], [6.088, 10.125, -16.819], [0.204, 8.447, -16.327], [3.674, 8.53, -16.264], [6.006, 7.721, -16.221], [3.536, 4.401, -16.265], [0.371, 4.403, -16.311], [6.181, 2.421, -16.252], [1.92, 2.309, -16.172], [0.311, 0.421, -15.872], [3.665, 0.499, -15.901], [2.045, 10.166, -15.209], [5.704, 5.582, -15.05], [6.125, 0.251, -15.035], [8.091, 6.309, -14.94], [1.74, 7.823, -13.918], [8.156, 10.75, -13.757], [4.236, 10.715, -13.78], [6.238, 8.763, -13.775], [2.008, 2.886, -13.633], [4.214, 4.509, -13.419], [6.255, 2.688, -13.494], [8.263, 4.513, -13.249], [4.111, 11.798, -11.507], [0.031, 11.826, -11.487], [2.086, 1.375, -11.482], [6.247, 7.361, -11.478], [4.219, 5.938, -11.375], [2.092, 7.236, -11.393], [6.219, 1.274, -11.334], [8.278, 5.914, -11.256], [0.011, 10.488, -9.38], [4.142, 10.5, -9.376], [4.17, 4.558, -9.325], [8.293, 4.533, -9.24], [6.22, 8.921, -9.379], [2.084, 2.966, -9.385], [2.084, 8.908, -9.364], [6.222, 2.939, -9.31], [0.013, 11.835, -7.283], [4.144, 11.836, -7.276], [4.159, 5.932, -7.26], [-0.001, 5.942, -7.229], [6.231, 7.308, -7.293], [2.08, 1.374, -7.289], [2.08, 7.294, -7.286], [6.23, 1.338, -7.248], [0.0, 10.478, -5.193], [6.231, 8.88, -5.193], [0.0, 4.557, -5.193], [6.231, 2.96, -5.193], [4.154, 10.478, -5.193], [2.077, 8.88, -5.193], [4.154, 4.557, -5.193], [2.077, 2.96, -5.193], [0.0, 0.0, -3.116], [6.231, 7.283, -3.116], [0.0, 5.92, -3.116], [6.231, 1.363, -3.116], [4.154, 0.0, -3.116], [2.077, 7.283, -3.116], [4.154, 5.92, -3.116], [2.077, 1.363, -3.116], [0.0, 10.478, -1.038], [6.231, 8.88, -1.038], [0.0, 4.557, -1.038], [6.231, 2.96, -1.038], [4.154, 10.478, -1.038], [2.077, 8.88, -1.038], [4.154, 4.557, -1.038], [2.077, 2.96, -1.038], [0.0, 0.0, 1.038], [6.231, 7.283, 1.038], [0.0, 5.92, 1.038], [6.231, 1.363, 1.038], [4.154, 0.0, 1.038], [2.077, 7.283, 1.038], [4.154, 5.92, 1.038], [2.077, 1.363, 1.038], [0.0, 10.478, 3.116], [6.231, 8.88, 3.116], [0.0, 4.557, 3.116], [6.231, 2.96, 3.116], [4.154, 10.478, 3.116], [2.077, 8.88, 3.116], [4.154, 4.557, 3.116], [2.077, 2.96, 3.116], [0.0, 0.0, 5.193], [6.231, 7.283, 5.193], [0.0, 5.92, 5.193], [6.231, 1.363, 5.193], [4.154, 0.0, 5.193], [2.077, 7.283, 5.193], [4.154, 5.92, 5.193], [2.077, 1.363, 5.193], [4.118, 10.398, 7.168], [4.126, 4.566, 7.242], [0.003, 10.458, 7.285], [0.01, 4.638, 7.315], [6.266, 3.035, 7.229], [2.034, 2.969, 7.286], [6.234, 8.869, 7.298], [2.026, 8.814, 7.319], [4.251, 11.875, 9.085], [6.308, 1.354, 9.205], [4.119, 5.946, 9.289], [0.064, 11.822, 9.368], [2.14, 1.346, 9.345], [8.149, 5.916, 9.482], [6.144, 7.354, 9.45], [1.986, 7.291, 9.5], [4.265, 10.701, 11.185], [4.101, 4.444, 11.213], [2.158, 9.151, 11.359], [8.05, 4.357, 11.425], [1.903, 2.878, 11.475], [5.997, 2.547, 11.531], [8.05, 10.641, 11.678], [6.072, 8.787, 11.706], [5.375, 12.087, 12.959], [4.849, 5.707, 13.129], [7.804, 0.49, 13.645], [2.882, 12.041, 13.62], [1.291, 9.906, 13.726], [1.346, 2.177, 13.934], [8.072, 4.345, 13.945], [8.203, 7.862, 14.005], [5.742, 7.728, 14.126], [3.281, 3.787, 14.339], [3.301, 8.385, 14.177], [5.401, 10.288, 14.724], [5.405, 1.892, 14.758], [5.679, 4.373, 15.052], [3.6, 6.163, 15.386], [3.097, 10.514, 15.696], [7.526, 9.616, 15.763], [7.699, 6.129, 15.747], [7.591, 2.517, 15.751], [3.168, 1.645, 15.885], [0.698, 11.964, 15.882], [1.551, 4.209, 16.069], [1.588, 8.023, 16.021], [7.011, 12.0, 17.401], [7.186, 4.141, 17.665], [7.113, 7.959, 17.569], [5.423, 2.155, 17.465], [5.424, 5.979, 17.496], [5.308, 10.049, 17.367], [3.652, 11.964, 17.743], [3.659, 4.11, 17.484], [3.764, 7.979, 17.369], [1.151, 2.111, 17.5], [1.259, 6.146, 17.584], [1.181, 10.04, 17.513], [1.209, 12.018, 19.049], [1.158, 4.117, 19.034], [1.122, 8.081, 19.133], [3.245, 2.207, 19.292], [3.261, 6.11, 19.378], [3.283, 9.926, 19.29], [7.411, 2.126, 19.457], [7.434, 6.069, 19.519], [7.384, 10.101, 19.264], [5.309, 12.1, 19.678], [5.298, 4.093, 19.678], [5.386, 8.012, 19.515], [2.961, 12.052, 21.154], [3.085, 4.036, 21.314], [3.065, 8.018, 21.14], [1.234, 2.224, 21.231], [1.29, 5.778, 21.295], [1.199, 10.142, 21.108], [7.833, 12.047, 21.286], [7.767, 4.054, 21.386], [7.767, 8.075, 21.176], [5.439, 2.156, 21.306], [5.386, 6.089, 21.176], [5.366, 10.044, 20.99]]}}, {"contact_face": "(130)", "contact_strains_percent": [5.0, -0.7], "area_angstrom2": 98.4, "formula": "As52Ga60In28Pt56", "electron_barrier_eV": 0.15, "hole_barrier_eV": 0.37, "interface_energy_J_per_m2": 0.5, "rough_electron_barriers_at_the_semiconductors_upper_and_lower_faces_from_the_field_in_its_middle_eV": [0.43, -0.13], "k_mesh": [4, 2, 1], "largest_force_eV_per_angstrom": 0.064, "relaxation_settled": true, "thickest_mixed_layer_angstrom": 0.0, "contact_atoms": 92, "contact_atoms_over_3.6_angstrom_from_the_semiconductors": 62, "structure_from_the_learned_potential": {"lattice_angstrom": [[8.308, 0.0, 0.0], [0.0, 11.84, 0.0], [-0.72, -4.815, 41.464]], "species": ["Ga", "Ga", "Ga", "Ga", "Ga", "Ga", "Pt", "Pt", "Pt", "Pt", "Pt", "Pt", "Pt", "Pt", "Ga", "Ga", "Ga", "Ga", "Ga", "Ga", "Pt", "Pt", "Pt", "Pt", "Pt", "Pt", "In", "In", "In", "In", "As", "As", "As", "As", "As", "As", "Ga", "Ga", "As", "As", "Ga", "Ga", "As", "As", "As", "As", "In", "In", "In", "In", "Ga", "Ga", "Ga", "Ga", "As", "As", "As", "As", "As", "In", "As", "In", "As", "In", "As", "In", "Ga", "As", "Ga", "As", "Ga", "As", "Ga", "As", "As", "In", "As", "In", "As", "In", "As", "In", "Ga", "As", "Ga", "As", "Ga", "As", "Ga", "As", "As", "In", "As", "In", "As", "In", "As", "In", "Ga", "As", "Ga", "As", "Ga", "As", "Ga", "As", "As", "As", "As", "As", "In", "In", "In", "In", "Ga", "Ga", "As", "As", "Ga", "Ga", "As", "As", "As", "As", "As", "As", "In", "In", "In", "In", "Ga", "Ga", "Pt", "Pt", "Ga", "Ga", "Pt", "Pt", "Ga", "Ga", "Pt", "Pt", "Pt", "Pt", "Pt", "Pt", "Pt", "Pt", "Ga", "Ga", "Pt", "Pt", "Ga", "Ga", "Ga", "Ga", "Pt", "Pt", "Pt", "Pt", "Pt", "Pt", "Pt", "Pt", "Ga", "Ga", "Ga", "Ga", "Pt", "Pt", "Ga", "Ga", "Pt", "Pt", "Pt", "Pt", "Pt", "Pt", "Pt", "Pt", "Ga", "Ga", "Ga", "Ga", "Pt", "Pt", "Ga", "Ga", "Pt", "Pt", "Pt", "Pt", "Pt", "Pt", "Pt", "Pt"], "cartesian_positions_angstrom": [[0.153, 2.52, -18.059], [4.309, 2.527, -18.054], [7.031, 9.975, -18.19], [2.879, 9.974, -18.193], [0.502, 5.906, -17.649], [4.656, 5.904, -17.647], [6.592, 4.24, -17.614], [2.436, 4.238, -17.606], [0.819, 11.266, -17.768], [4.97, 11.268, -17.762], [7.034, 7.881, -16.738], [2.878, 7.881, -16.738], [1.965, 1.675, -16.662], [6.127, 1.677, -16.666], [0.819, 9.253, -16.121], [4.975, 9.252, -16.119], [8.083, 0.455, -15.686], [3.918, 0.454, -15.684], [6.893, 5.242, -15.294], [2.743, 5.241, -15.289], [0.735, 6.768, -15.214], [4.889, 6.773, -15.213], [3.944, 3.044, -15.279], [8.098, 3.049, -15.278], [5.976, 11.17, -14.82], [1.82, 11.156, -14.805], [2.787, 8.225, -13.915], [6.948, 8.213, -13.912], [6.042, 2.144, -13.854], [1.887, 2.144, -13.853], [4.822, 4.799, -13.615], [0.67, 4.798, -13.613], [8.065, 10.595, -13.448], [3.925, 10.597, -13.448], [2.167, 7.292, -11.507], [6.32, 7.289, -11.504], [4.224, 5.906, -11.402], [0.072, 5.906, -11.4], [1.955, 1.335, -11.388], [6.11, 1.34, -11.388], [8.174, 11.811, -11.297], [4.024, 11.813, -11.296], [4.159, 4.568, -9.338], [0.007, 4.568, -9.336], [4.174, 10.446, -9.285], [0.019, 10.445, -9.285], [2.111, 8.865, -9.385], [6.265, 8.865, -9.384], [2.073, 2.995, -9.358], [6.227, 2.998, -9.357], [4.141, 5.931, -7.251], [8.296, 5.931, -7.251], [0.014, 11.851, -7.241], [4.168, 11.85, -7.24], [2.065, 7.287, -7.289], [6.219, 7.286, -7.288], [6.246, 1.373, -7.289], [2.092, 1.373, -7.289], [0.0, 10.478, -5.193], [6.231, 8.88, -5.193], [0.0, 4.557, -5.193], [6.231, 2.96, -5.193], [4.154, 10.478, -5.193], [2.077, 8.88, -5.193], [4.154, 4.557, -5.193], [2.077, 2.96, -5.193], [0.0, 0.0, -3.116], [6.231, 7.283, -3.116], [0.0, 5.92, -3.116], [6.231, 1.363, -3.116], [4.154, 0.0, -3.116], [2.077, 7.283, -3.116], [4.154, 5.92, -3.116], [2.077, 1.363, -3.116], [0.0, 10.478, -1.038], [6.231, 8.88, -1.038], [0.0, 4.557, -1.038], [6.231, 2.96, -1.038], [4.154, 10.478, -1.038], [2.077, 8.88, -1.038], [4.154, 4.557, -1.038], [2.077, 2.96, -1.038], [0.0, 0.0, 1.038], [6.231, 7.283, 1.038], [0.0, 5.92, 1.038], [6.231, 1.363, 1.038], [4.154, 0.0, 1.038], [2.077, 7.283, 1.038], [4.154, 5.92, 1.038], [2.077, 1.363, 1.038], [0.0, 10.478, 3.116], [6.231, 8.88, 3.116], [0.0, 4.557, 3.116], [6.231, 2.96, 3.116], [4.154, 10.478, 3.116], [2.077, 8.88, 3.116], [4.154, 4.557, 3.116], [2.077, 2.96, 3.116], [0.0, 0.0, 5.193], [6.231, 7.283, 5.193], [0.0, 5.92, 5.193], [6.231, 1.363, 5.193], [4.154, 0.0, 5.193], [2.077, 7.283, 5.193], [4.154, 5.92, 5.193], [2.077, 1.363, 5.193], [8.306, 4.431, 7.15], [4.152, 4.431, 7.15], [8.304, 10.545, 7.285], [4.15, 10.545, 7.285], [6.226, 8.946, 7.254], [2.072, 8.946, 7.254], [2.074, 2.838, 7.396], [6.229, 2.839, 7.396], [8.304, 5.895, 9.071], [4.149, 5.894, 9.072], [6.227, 7.206, 9.209], [2.073, 7.207, 9.209], [8.307, 11.856, 9.424], [4.153, 11.856, 9.424], [2.076, 1.391, 9.636], [6.23, 1.391, 9.635], [8.3, 4.554, 11.109], [4.145, 4.552, 11.11], [8.306, 10.238, 11.285], [4.152, 10.238, 11.284], [6.228, 8.592, 11.418], [2.074, 8.593, 11.417], [2.066, 3.104, 11.852], [6.222, 3.103, 11.851], [4.154, 5.79, 13.182], [8.308, 5.789, 13.184], [4.152, 11.314, 13.518], [8.306, 11.314, 13.519], [2.079, 0.822, 13.598], [6.234, 0.824, 13.601], [6.226, 7.282, 13.786], [2.072, 7.281, 13.785], [4.149, 8.799, 13.981], [8.303, 8.798, 13.982], [8.325, 2.364, 13.977], [4.17, 2.363, 13.981], [2.084, 4.526, 14.356], [6.236, 4.525, 14.352], [6.227, 9.979, 14.914], [2.073, 9.98, 14.913], [4.158, 6.486, 15.727], [8.312, 6.489, 15.728], [4.142, 12.194, 15.834], [8.298, 12.194, 15.835], [2.097, 2.275, 16.045], [6.255, 2.277, 16.046], [6.226, 7.871, 16.351], [2.074, 7.873, 16.347], [8.32, 3.947, 16.032], [4.165, 3.944, 16.037], [4.148, 9.376, 16.778], [8.302, 9.377, 16.776], [2.086, 5.32, 17.231], [6.243, 5.312, 17.226], [2.066, 11.524, 17.137], [6.22, 11.526, 17.134], [4.164, 1.628, 18.095], [8.32, 1.625, 18.097], [4.125, 7.117, 18.276], [8.289, 7.12, 18.277], [2.083, 3.048, 18.493], [6.239, 3.046, 18.496], [2.069, 9.159, 18.656], [6.226, 9.165, 18.656], [4.128, 10.89, 18.901], [8.283, 10.89, 18.902], [4.175, 4.514, 18.998], [8.329, 4.513, 19.001], [2.054, 0.517, 19.759], [6.208, 0.517, 19.757], [2.048, 6.606, 19.752], [6.203, 6.609, 19.737], [4.157, 8.605, 20.497], [8.312, 8.607, 20.502], [4.083, 2.18, 20.652], [8.238, 2.18, 20.652], [1.999, 10.065, 21.167], [6.151, 10.063, 21.166], [2.118, 4.08, 20.904], [6.267, 4.087, 20.904], [4.132, 5.998, 21.196], [8.277, 5.998, 21.194], [4.08, 11.449, 21.59], [8.233, 11.446, 21.592], [2.162, 7.764, 22.293], [6.312, 7.757, 22.287], [2.007, 1.661, 22.267], [6.164, 1.664, 22.263], [4.214, 3.627, 22.793], [8.368, 3.631, 22.79]]}, "structure_relaxed_in_r2scan": {"lattice_angstrom": [[8.308, 0.0, 0.0], [0.0, 11.84, 0.0], [-0.681, -4.791, 41.44]], "species": ["Ga", "Ga", "Ga", "Ga", "Ga", "Ga", "Pt", "Pt", "Pt", "Pt", "Pt", "Pt", "Pt", "Pt", "Ga", "Ga", "Ga", "Ga", "Ga", "Ga", "Pt", "Pt", "Pt", "Pt", "Pt", "Pt", "In", "In", "In", "In", "As", "As", "As", "As", "As", "As", "Ga", "Ga", "As", "As", "Ga", "Ga", "As", "As", "As", "As", "In", "In", "In", "In", "Ga", "Ga", "Ga", "Ga", "As", "As", "As", "As", "As", "In", "As", "In", "As", "In", "As", "In", "Ga", "As", "Ga", "As", "Ga", "As", "Ga", "As", "As", "In", "As", "In", "As", "In", "As", "In", "Ga", "As", "Ga", "As", "Ga", "As", "Ga", "As", "As", "In", "As", "In", "As", "In", "As", "In", "Ga", "As", "Ga", "As", "Ga", "As", "Ga", "As", "As", "As", "As", "As", "In", "In", "In", "In", "Ga", "Ga", "As", "As", "Ga", "Ga", "As", "As", "As", "As", "As", "As", "In", "In", "In", "In", "Ga", "Ga", "Pt", "Pt", "Ga", "Ga", "Pt", "Pt", "Ga", "Ga", "Pt", "Pt", "Pt", "Pt", "Pt", "Pt", "Pt", "Pt", "Ga", "Ga", "Pt", "Pt", "Ga", "Ga", "Ga", "Ga", "Pt", "Pt", "Pt", "Pt", "Pt", "Pt", "Pt", "Pt", "Ga", "Ga", "Ga", "Ga", "Pt", "Pt", "Ga", "Ga", "Pt", "Pt", "Pt", "Pt", "Pt", "Pt", "Pt", "Pt", "Ga", "Ga", "Ga", "Ga", "Pt", "Pt", "Ga", "Ga", "Pt", "Pt", "Pt", "Pt", "Pt", "Pt", "Pt", "Pt"], "cartesian_positions_angstrom": [[0.145, 2.458, -18.044], [4.301, 2.464, -18.041], [7.007, 10.022, -18.178], [2.854, 10.02, -18.182], [0.534, 5.89, -17.666], [4.688, 5.889, -17.666], [6.69, 4.268, -17.64], [2.537, 4.269, -17.634], [0.791, 11.286, -17.738], [4.942, 11.286, -17.736], [7.022, 7.924, -16.732], [2.867, 7.925, -16.732], [1.997, 1.682, -16.683], [6.154, 1.681, -16.686], [0.808, 9.248, -16.135], [4.964, 9.248, -16.133], [8.125, 0.468, -15.632], [3.964, 0.467, -15.63], [6.883, 5.224, -15.306], [2.732, 5.225, -15.302], [0.717, 6.729, -15.202], [4.871, 6.732, -15.201], [3.934, 3.039, -15.227], [8.086, 3.041, -15.226], [6.025, 11.119, -14.828], [1.869, 11.107, -14.819], [2.788, 8.228, -13.926], [6.948, 8.22, -13.924], [6.042, 2.131, -13.855], [1.887, 2.134, -13.854], [4.824, 4.78, -13.576], [0.67, 4.78, -13.575], [8.107, 10.563, -13.45], [3.961, 10.564, -13.449], [2.123, 7.303, -11.513], [6.277, 7.301, -11.511], [4.178, 5.916, -11.424], [0.025, 5.916, -11.423], [1.957, 1.323, -11.384], [6.112, 1.325, -11.383], [8.183, 11.804, -11.302], [4.031, 11.805, -11.302], [4.146, 4.575, -9.349], [-0.007, 4.575, -9.348], [4.16, 10.447, -9.278], [0.006, 10.447, -9.278], [2.097, 8.869, -9.393], [6.25, 8.869, -9.392], [2.062, 2.995, -9.363], [6.217, 2.997, -9.362], [4.136, 5.927, -7.257], [8.291, 5.927, -7.257], [0.006, 11.85, -7.242], [4.16, 11.85, -7.242], [2.06, 7.285, -7.295], [6.213, 7.285, -7.295], [6.238, 1.377, -7.291], [2.084, 1.376, -7.291], [0.0, 10.478, -5.193], [6.231, 8.88, -5.193], [0.0, 4.557, -5.193], [6.231, 2.96, -5.193], [4.154, 10.478, -5.193], [2.077, 8.88, -5.193], [4.154, 4.557, -5.193], [2.077, 2.96, -5.193], [0.0, 0.0, -3.116], [6.231, 7.283, -3.116], [0.0, 5.92, -3.116], [6.231, 1.363, -3.116], [4.154, 0.0, -3.116], [2.077, 7.283, -3.116], [4.154, 5.92, -3.116], [2.077, 1.363, -3.116], [0.0, 10.478, -1.038], [6.231, 8.88, -1.038], [0.0, 4.557, -1.038], [6.231, 2.96, -1.038], [4.154, 10.478, -1.038], [2.077, 8.88, -1.038], [4.154, 4.557, -1.038], [2.077, 2.96, -1.038], [0.0, 0.0, 1.038], [6.231, 7.283, 1.038], [0.0, 5.92, 1.038], [6.231, 1.363, 1.038], [4.154, 0.0, 1.038], [2.077, 7.283, 1.038], [4.154, 5.92, 1.038], [2.077, 1.363, 1.038], [0.0, 10.478, 3.116], [6.231, 8.88, 3.116], [0.0, 4.557, 3.116], [6.231, 2.96, 3.116], [4.154, 10.478, 3.116], [2.077, 8.88, 3.116], [4.154, 4.557, 3.116], [2.077, 2.96, 3.116], [0.0, 0.0, 5.193], [6.231, 7.283, 5.193], [0.0, 5.92, 5.193], [6.231, 1.363, 5.193], [4.154, 0.0, 5.193], [2.077, 7.283, 5.193], [4.154, 5.92, 5.193], [2.077, 1.363, 5.193], [8.308, 4.412, 7.13], [4.154, 4.412, 7.13], [8.308, 10.547, 7.29], [4.154, 10.547, 7.29], [6.231, 8.951, 7.253], [2.077, 8.952, 7.252], [2.077, 2.826, 7.41], [6.231, 2.827, 7.41], [8.31, 5.896, 9.031], [4.155, 5.896, 9.031], [6.232, 7.207, 9.192], [2.078, 7.207, 9.192], [8.309, 11.858, 9.438], [4.155, 11.858, 9.438], [2.078, 1.4, 9.674], [6.233, 1.4, 9.674], [8.312, 4.586, 11.074], [4.157, 4.585, 11.074], [8.307, 10.218, 11.301], [4.154, 10.218, 11.301], [6.231, 8.57, 11.431], [2.077, 8.571, 11.431], [2.08, 3.178, 11.901], [6.235, 3.178, 11.898], [4.156, 5.749, 13.172], [8.309, 5.749, 13.172], [4.154, 11.336, 13.512], [8.307, 11.335, 13.513], [2.077, 0.803, 13.502], [6.231, 0.806, 13.503], [6.233, 7.237, 13.79], [2.079, 7.236, 13.789], [4.155, 8.805, 14.001], [8.309, 8.805, 14.002], [8.315, 2.349, 14.018], [4.16, 2.349, 14.019], [2.079, 4.502, 14.433], [6.232, 4.501, 14.429], [6.231, 9.969, 14.91], [2.077, 9.97, 14.908], [4.156, 6.453, 15.704], [8.309, 6.455, 15.704], [4.134, 12.231, 15.824], [8.289, 12.232, 15.824], [2.083, 2.277, 16.117], [6.239, 2.279, 16.118], [6.229, 7.852, 16.327], [2.075, 7.853, 16.323], [8.313, 3.934, 16.078], [4.158, 3.933, 16.081], [4.149, 9.331, 16.766], [8.303, 9.331, 16.765], [2.085, 5.326, 17.268], [6.242, 5.317, 17.263], [2.055, 11.507, 17.107], [6.208, 11.509, 17.106], [4.154, 1.61, 18.149], [8.309, 1.61, 18.148], [4.142, 7.128, 18.266], [8.305, 7.128, 18.266], [2.081, 3.049, 18.519], [6.235, 3.046, 18.522], [2.07, 9.151, 18.648], [6.226, 9.156, 18.649], [4.128, 10.876, 18.857], [8.283, 10.875, 18.857], [4.173, 4.498, 19.008], [8.327, 4.497, 19.011], [2.045, 0.482, 19.782], [6.201, 0.482, 19.781], [2.066, 6.608, 19.744], [6.221, 6.61, 19.73], [4.159, 8.664, 20.479], [8.313, 8.665, 20.481], [4.093, 2.178, 20.678], [8.249, 2.177, 20.677], [2.002, 10.066, 21.153], [6.155, 10.065, 21.153], [2.113, 4.1, 20.902], [6.263, 4.106, 20.903], [4.156, 6.037, 21.179], [8.302, 6.037, 21.178], [4.074, 11.443, 21.614], [8.228, 11.441, 21.618], [2.179, 7.757, 22.24], [6.331, 7.751, 22.235], [2.012, 1.735, 22.28], [6.168, 1.738, 22.278], [4.215, 3.71, 22.781], [8.368, 3.711, 22.779]]}}, {"contact_face": "(310)", "contact_strains_percent": [5.0, -6.1], "area_angstrom2": 98.4, "formula": "As51Ga58In29Pt58", "electron_barrier_eV": -0.02, "hole_barrier_eV": 0.54, "interface_energy_J_per_m2": 0.34, "rough_electron_barriers_at_the_semiconductors_upper_and_lower_faces_from_the_field_in_its_middle_eV": [-0.07, 0.04], "k_mesh": [4, 2, 1], "largest_force_eV_per_angstrom": 0.076, "relaxation_settled": true, "thickest_mixed_layer_angstrom": 0.0, "contact_atoms": 92, "contact_atoms_over_3.6_angstrom_from_the_semiconductors": 60, "structure_from_the_learned_potential": {"lattice_angstrom": [[8.308, 0.0, 0.0], [0.0, 11.84, 0.0], [-1.081, 4.449, 41.084]], "species": ["Pt", "Pt", "Pt", "Pt", "Pt", "Pt", "Pt", "Pt", "Ga", "Ga", "Ga", "Ga", "Pt", "Pt", "Ga", "Ga", "Pt", "Pt", "Pt", "Pt", "Pt", "Pt", "Pt", "Pt", "Ga", "Ga", "In", "In", "In", "In", "As", "As", "As", "As", "As", "As", "Ga", "Ga", "As", "As", "Ga", "Ga", "As", "As", "As", "As", "In", "In", "In", "In", "Ga", "Ga", "Ga", "Ga", "As", "As", "As", "As", "As", "In", "As", "In", "As", "In", "As", "In", "Ga", "As", "Ga", "As", "Ga", "As", "Ga", "As", "As", "In", "As", "In", "As", "In", "As", "In", "Ga", "As", "Ga", "As", "Ga", "As", "Ga", "As", "As", "In", "As", "In", "As", "In", "As", "In", "Ga", "As", "Ga", "As", "Ga", "As", "Ga", "As", "As", "As", "As", "As", "In", "In", "In", "In", "Ga", "Ga", "Ga", "Ga", "As", "As", "As", "As", "As", "As", "In", "As", "In", "In", "In", "In", "Pt", "Pt", "Ga", "Ga", "Pt", "Pt", "Pt", "Pt", "Pt", "Pt", "Ga", "Ga", "Pt", "Pt", "Ga", "Ga", "Pt", "Ga", "Pt", "Ga", "Pt", "Pt", "Pt", "Pt", "Pt", "Pt", "Ga", "Ga", "Ga", "Ga", "Pt", "Pt", "Ga", "Ga", "Pt", "Pt", "Pt", "Pt", "Pt", "Pt", "Pt", "Pt", "Ga", "Ga", "Ga", "Ga", "Pt", "Pt", "Ga", "Ga", "Pt", "Pt", "Pt", "Pt", "Pt", "Pt", "Pt", "Pt", "Ga", "Ga", "Ga", "Ga", "Pt", "Pt", "Ga", "Ga"], "cartesian_positions_angstrom": [[5.202, 3.225, -18.352], [1.048, 3.216, -18.347], [7.236, 1.314, -17.92], [3.086, 1.315, -17.922], [3.107, 7.243, -17.942], [7.264, 7.244, -17.943], [5.156, 11.27, -17.774], [1.002, 11.272, -17.775], [5.2, 5.801, -17.414], [1.045, 5.799, -17.421], [7.287, 3.693, -16.922], [3.134, 3.693, -16.922], [3.067, 9.669, -16.762], [7.222, 9.669, -16.762], [0.926, 1.534, -16.147], [5.081, 1.535, -16.148], [5.109, 7.931, -15.857], [0.955, 7.929, -15.858], [5.228, 4.012, -15.53], [1.074, 4.013, -15.53], [7.299, 5.944, -15.493], [3.145, 5.944, -15.492], [7.159, 0.266, -15.35], [3.005, 0.266, -15.352], [5.239, 10.402, -15.221], [1.084, 10.402, -15.222], [7.058, 8.16, -13.99], [2.903, 8.16, -13.989], [6.582, 2.37, -13.74], [2.427, 2.37, -13.74], [3.884, 4.58, -13.546], [8.038, 4.581, -13.547], [7.807, 10.682, -13.402], [3.652, 10.683, -13.402], [6.336, 7.255, -11.558], [2.182, 7.255, -11.558], [0.1, 5.886, -11.399], [4.254, 5.885, -11.398], [1.936, 1.393, -11.366], [6.09, 1.393, -11.366], [8.17, 11.873, -11.264], [4.015, 11.873, -11.264], [0.005, 10.432, -9.301], [4.159, 10.432, -9.301], [0.016, 4.577, -9.312], [4.17, 4.577, -9.312], [6.246, 8.842, -9.437], [2.092, 8.842, -9.437], [2.082, 3.005, -9.322], [6.236, 3.005, -9.322], [0.012, 11.833, -7.25], [4.166, 11.833, -7.25], [8.302, 5.948, -7.245], [4.148, 5.948, -7.245], [6.224, 7.303, -7.298], [2.07, 7.303, -7.298], [6.246, 1.363, -7.278], [2.092, 1.363, -7.279], [0.0, 10.478, -5.193], [6.231, 8.88, -5.193], [0.0, 4.557, -5.193], [6.231, 2.96, -5.193], [4.154, 10.478, -5.193], [2.077, 8.88, -5.193], [4.154, 4.557, -5.193], [2.077, 2.96, -5.193], [0.0, 0.0, -3.116], [6.231, 7.283, -3.116], [0.0, 5.92, -3.116], [6.231, 1.363, -3.116], [4.154, 0.0, -3.116], [2.077, 7.283, -3.116], [4.154, 5.92, -3.116], [2.077, 1.363, -3.116], [0.0, 10.478, -1.038], [6.231, 8.88, -1.038], [0.0, 4.557, -1.038], [6.231, 2.96, -1.038], [4.154, 10.478, -1.038], [2.077, 8.88, -1.038], [4.154, 4.557, -1.038], [2.077, 2.96, -1.038], [0.0, 0.0, 1.038], [6.231, 7.283, 1.038], [0.0, 5.92, 1.038], [6.231, 1.363, 1.038], [4.154, 0.0, 1.038], [2.077, 7.283, 1.038], [4.154, 5.92, 1.038], [2.077, 1.363, 1.038], [0.0, 10.478, 3.116], [6.231, 8.88, 3.116], [0.0, 4.557, 3.116], [6.231, 2.96, 3.116], [4.154, 10.478, 3.116], [2.077, 8.88, 3.116], [4.154, 4.557, 3.116], [2.077, 2.96, 3.116], [0.0, 0.0, 5.193], [6.231, 7.283, 5.193], [0.0, 5.92, 5.193], [6.231, 1.363, 5.193], [4.154, 0.0, 5.193], [2.077, 7.283, 5.193], [4.154, 5.92, 5.193], [2.077, 1.363, 5.193], [4.151, 10.376, 7.142], [8.305, 10.431, 7.251], [4.151, 4.581, 7.27], [8.306, 4.567, 7.26], [2.077, 2.986, 7.278], [6.224, 2.986, 7.278], [2.057, 8.836, 7.303], [6.244, 8.836, 7.303], [4.152, 11.719, 9.118], [-0.002, 11.873, 9.219], [4.154, 5.923, 9.349], [0.001, 5.887, 9.341], [2.117, 1.302, 9.317], [6.187, 1.301, 9.316], [6.248, 7.265, 9.45], [2.061, 7.266, 9.45], [4.152, 4.407, 11.293], [-0.001, 4.37, 11.292], [4.154, 10.625, 11.472], [-0.002, 10.939, 11.616], [2.153, 1.818, 11.874], [6.141, 1.819, 11.874], [6.288, 8.163, 11.903], [2.015, 8.163, 11.904], [6.221, 4.298, 12.905], [2.081, 4.298, 12.905], [4.148, 6.081, 13.127], [8.302, 6.027, 13.149], [1.942, 10.572, 13.127], [6.364, 10.572, 13.131], [-0.003, 0.797, 13.38], [4.149, 0.662, 13.438], [4.153, 8.669, 13.5], [-0.001, 8.562, 13.679], [-0.006, 3.255, 14.072], [4.147, 3.213, 14.083], [6.211, 6.781, 14.387], [2.086, 6.78, 14.388], [6.213, 0.99, 14.824], [2.084, 0.99, 14.826], [4.145, 5.41, 15.727], [4.155, 10.748, 15.406], [8.297, 5.405, 15.747], [-0.002, 10.734, 15.457], [2.123, 9.226, 15.573], [6.197, 9.223, 15.577], [6.212, 3.466, 15.661], [2.08, 3.467, 15.663], [-0.008, 1.536, 16.174], [4.147, 1.538, 16.269], [4.151, 7.919, 16.406], [-0.003, 7.933, 16.401], [2.067, 5.814, 17.102], [6.211, 5.813, 17.104], [2.048, 11.559, 17.019], [6.222, 11.56, 17.019], [4.145, 3.726, 17.817], [-0.006, 3.733, 17.81], [4.132, 10.061, 18.145], [-0.023, 10.043, 18.146], [2.048, 8.157, 18.16], [6.21, 8.156, 18.164], [2.046, 2.196, 18.121], [6.264, 2.197, 18.119], [4.127, 6.301, 18.624], [-0.027, 6.285, 18.623], [4.146, 0.783, 18.831], [-0.008, 0.764, 18.806], [2.057, 10.547, 19.521], [6.208, 10.548, 19.521], [2.052, 4.552, 19.423], [6.189, 4.551, 19.423], [4.126, 8.466, 20.203], [-0.029, 8.464, 20.209], [4.118, 2.936, 20.437], [-0.036, 2.933, 20.437], [2.06, 1.056, 20.638], [6.197, 1.056, 20.636], [2.046, 6.933, 20.656], [6.202, 6.932, 20.658], [4.137, 11.049, 21.047], [-0.018, 11.069, 21.033], [4.118, 5.473, 21.183], [-0.035, 5.471, 21.179], [2.021, 3.386, 21.889], [6.176, 3.386, 21.889], [2.05, 9.352, 21.82], [6.219, 9.352, 21.82], [4.098, 1.344, 22.653], [-0.056, 1.345, 22.655]]}, "structure_relaxed_in_r2scan": {"lattice_angstrom": [[8.308, 0.0, 0.0], [0.0, 11.84, 0.0], [-1.111, 4.537, 41.111]], "species": ["Pt", "Pt", "Pt", "Pt", "Pt", "Pt", "Pt", "Pt", "Ga", "Ga", "Ga", "Ga", "Pt", "Pt", "Ga", "Ga", "Pt", "Pt", "Pt", "Pt", "Pt", "Pt", "Pt", "Pt", "Ga", "Ga", "In", "In", "In", "In", "As", "As", "As", "As", "As", "As", "Ga", "Ga", "As", "As", "Ga", "Ga", "As", "As", "As", "As", "In", "In", "In", "In", "Ga", "Ga", "Ga", "Ga", "As", "As", "As", "As", "As", "In", "As", "In", "As", "In", "As", "In", "Ga", "As", "Ga", "As", "Ga", "As", "Ga", "As", "As", "In", "As", "In", "As", "In", "As", "In", "Ga", "As", "Ga", "As", "Ga", "As", "Ga", "As", "As", "In", "As", "In", "As", "In", "As", "In", "Ga", "As", "Ga", "As", "Ga", "As", "Ga", "As", "As", "As", "As", "As", "In", "In", "In", "In", "Ga", "Ga", "Ga", "Ga", "As", "As", "As", "As", "As", "As", "In", "As", "In", "In", "In", "In", "Pt", "Pt", "Ga", "Ga", "Pt", "Pt", "Pt", "Pt", "Pt", "Pt", "Ga", "Ga", "Pt", "Pt", "Ga", "Ga", "Pt", "Ga", "Pt", "Ga", "Pt", "Pt", "Pt", "Pt", "Pt", "Pt", "Ga", "Ga", "Ga", "Ga", "Pt", "Pt", "Ga", "Ga", "Pt", "Pt", "Pt", "Pt", "Pt", "Pt", "Pt", "Pt", "Ga", "Ga", "Ga", "Ga", "Pt", "Pt", "Ga", "Ga", "Pt", "Pt", "Pt", "Pt", "Pt", "Pt", "Pt", "Pt", "Ga", "Ga", "Ga", "Ga", "Pt", "Pt", "Ga", "Ga"], "cartesian_positions_angstrom": [[5.222, 3.23, -18.341], [1.069, 3.23, -18.336], [7.273, 1.327, -17.942], [3.118, 1.326, -17.941], [3.201, 7.21, -18.034], [7.364, 7.2, -18.035], [5.19, 11.285, -17.645], [1.035, 11.286, -17.642], [5.277, 5.809, -17.393], [1.128, 5.806, -17.389], [7.303, 3.708, -16.928], [3.149, 3.706, -16.926], [3.098, 9.637, -16.786], [7.252, 9.633, -16.793], [0.939, 1.571, -16.162], [5.092, 1.572, -16.162], [5.147, 7.966, -15.863], [0.992, 7.968, -15.856], [5.23, 4.015, -15.529], [1.075, 4.011, -15.524], [7.341, 5.965, -15.542], [3.182, 5.966, -15.542], [7.162, 0.276, -15.374], [3.01, 0.277, -15.37], [5.262, 10.381, -15.152], [1.108, 10.384, -15.154], [7.091, 8.143, -13.99], [2.939, 8.143, -13.988], [6.576, 2.372, -13.73], [2.423, 2.372, -13.728], [3.86, 4.6, -13.564], [8.011, 4.599, -13.562], [7.74, 10.702, -13.392], [3.587, 10.701, -13.389], [6.346, 7.253, -11.557], [2.193, 7.252, -11.556], [0.114, 5.869, -11.43], [4.268, 5.868, -11.43], [1.858, 1.399, -11.353], [6.012, 1.399, -11.355], [8.089, 11.887, -11.247], [3.934, 11.887, -11.246], [-0.017, 10.431, -9.296], [4.137, 10.43, -9.296], [0.002, 4.586, -9.316], [4.157, 4.585, -9.316], [6.23, 8.839, -9.447], [2.076, 8.838, -9.447], [2.068, 3.016, -9.321], [6.222, 3.015, -9.321], [0.003, 11.838, -7.256], [4.157, 11.837, -7.256], [8.288, 5.948, -7.254], [4.134, 5.948, -7.254], [6.209, 7.304, -7.298], [2.054, 7.304, -7.298], [6.236, 1.363, -7.278], [2.083, 1.363, -7.278], [0.0, 10.478, -5.193], [6.231, 8.88, -5.193], [0.0, 4.557, -5.193], [6.231, 2.96, -5.193], [4.154, 10.478, -5.193], [2.077, 8.88, -5.193], [4.154, 4.557, -5.193], [2.077, 2.96, -5.193], [0.0, 0.0, -3.116], [6.231, 7.283, -3.116], [0.0, 5.92, -3.116], [6.231, 1.363, -3.116], [4.154, 0.0, -3.116], [2.077, 7.283, -3.116], [4.154, 5.92, -3.116], [2.077, 1.363, -3.116], [0.0, 10.478, -1.038], [6.231, 8.88, -1.038], [0.0, 4.557, -1.038], [6.231, 2.96, -1.038], [4.154, 10.478, -1.038], [2.077, 8.88, -1.038], [4.154, 4.557, -1.038], [2.077, 2.96, -1.038], [0.0, 0.0, 1.038], [6.231, 7.283, 1.038], [0.0, 5.92, 1.038], [6.231, 1.363, 1.038], [4.154, 0.0, 1.038], [2.077, 7.283, 1.038], [4.154, 5.92, 1.038], [2.077, 1.363, 1.038], [0.0, 10.478, 3.116], [6.231, 8.88, 3.116], [0.0, 4.557, 3.116], [6.231, 2.96, 3.116], [4.154, 10.478, 3.116], [2.077, 8.88, 3.116], [4.154, 4.557, 3.116], [2.077, 2.96, 3.116], [0.0, 0.0, 5.193], [6.231, 7.283, 5.193], [0.0, 5.92, 5.193], [6.231, 1.363, 5.193], [4.154, 0.0, 5.193], [2.077, 7.283, 5.193], [4.154, 5.92, 5.193], [2.077, 1.363, 5.193], [4.152, 10.362, 7.119], [8.306, 10.422, 7.231], [4.151, 4.582, 7.263], [8.306, 4.564, 7.253], [2.079, 2.984, 7.29], [6.224, 2.985, 7.29], [2.058, 8.834, 7.31], [6.245, 8.834, 7.31], [4.155, 11.664, 9.131], [-0.002, 11.86, 9.207], [4.148, 5.902, 9.363], [-0.006, 5.874, 9.35], [2.123, 1.264, 9.29], [6.184, 1.266, 9.29], [6.24, 7.254, 9.437], [2.056, 7.254, 9.437], [4.148, 4.34, 11.268], [-0.004, 4.317, 11.262], [4.147, 10.55, 11.466], [-0.005, 10.886, 11.572], [2.169, 1.776, 11.863], [6.118, 1.777, 11.863], [6.294, 8.109, 11.905], [1.998, 8.109, 11.905], [6.228, 4.261, 12.848], [2.074, 4.26, 12.85], [4.149, 6.015, 13.131], [8.302, 5.979, 13.154], [1.924, 10.516, 13.111], [6.375, 10.516, 13.113], [-0.009, 0.751, 13.33], [4.144, 0.609, 13.414], [4.147, 8.597, 13.48], [-0.008, 8.493, 13.708], [-0.01, 3.24, 14.071], [4.144, 3.198, 14.101], [6.199, 6.725, 14.39], [2.095, 6.724, 14.388], [6.21, 0.962, 14.786], [2.075, 0.963, 14.786], [4.144, 5.373, 15.725], [4.142, 10.717, 15.48], [8.3, 5.388, 15.727], [-0.011, 10.69, 15.514], [2.119, 9.164, 15.521], [6.169, 9.166, 15.521], [6.222, 3.458, 15.623], [2.063, 3.457, 15.624], [-0.013, 1.504, 16.104], [4.142, 1.516, 16.206], [4.141, 7.965, 16.5], [-0.016, 7.986, 16.488], [2.07, 5.831, 17.096], [6.216, 5.829, 17.096], [2.052, 11.529, 16.966], [6.222, 11.529, 16.967], [4.141, 3.712, 17.893], [-0.012, 3.725, 17.884], [4.134, 10.145, 18.223], [-0.02, 10.136, 18.214], [2.049, 8.205, 18.169], [6.22, 8.205, 18.17], [2.034, 2.175, 18.013], [6.256, 2.173, 18.013], [4.14, 6.302, 18.565], [-0.014, 6.289, 18.559], [4.138, 0.924, 18.898], [-0.014, 0.907, 18.903], [2.06, 10.646, 19.55], [6.213, 10.648, 19.549], [2.06, 4.539, 19.392], [6.204, 4.536, 19.389], [4.154, 8.484, 20.198], [-0.002, 8.49, 20.206], [4.123, 3.073, 20.61], [-0.03, 3.067, 20.616], [2.062, 1.166, 20.61], [6.195, 1.166, 20.61], [2.085, 6.936, 20.633], [6.246, 6.932, 20.63], [4.134, 11.114, 21.062], [-0.021, 11.128, 21.053], [4.153, 5.566, 21.223], [-0.0, 5.563, 21.222], [2.037, 3.502, 21.99], [6.191, 3.505, 21.987], [2.038, 9.378, 21.79], [6.198, 9.374, 21.784], [4.146, 1.413, 22.664], [-0.014, 1.417, 22.673]]}}, {"contact_face": "(001)", "contact_strains_percent": [5.4, 3.5], "area_angstrom2": 98.4, "formula": "As52Ga55In28Pt50", "electron_barrier_eV": -0.0, "hole_barrier_eV": 0.52, "interface_energy_J_per_m2": 0.75, "rough_electron_barriers_at_the_semiconductors_upper_and_lower_faces_from_the_field_in_its_middle_eV": [-0.14, 0.13], "k_mesh": [4, 2, 1], "largest_force_eV_per_angstrom": 0.059, "relaxation_settled": true, "thickest_mixed_layer_angstrom": 0.0, "contact_atoms": 80, "contact_atoms_over_3.6_angstrom_from_the_semiconductors": 49, "structure_from_the_learned_potential": {"lattice_angstrom": [[-8.308, 0.0, 0.0], [-4.154, -11.84, 0.0], [3.849, 5.325, 40.14]], "species": ["Ga", "Pt", "Ga", "Pt", "Pt", "Pt", "Ga", "Ga", "Ga", "Ga", "Pt", "Pt", "Pt", "Pt", "Pt", "Ga", "Ga", "Pt", "Pt", "Ga", "Pt", "In", "In", "As", "As", "In", "As", "As", "In", "As", "Ga", "As", "Ga", "As", "Ga", "Ga", "As", "As", "As", "In", "As", "In", "As", "In", "In", "Ga", "Ga", "Ga", "Ga", "As", "As", "As", "As", "As", "In", "As", "In", "As", "In", "As", "In", "Ga", "As", "Ga", "As", "Ga", "As", "Ga", "As", "As", "In", "As", "In", "As", "In", "As", "In", "Ga", "As", "Ga", "As", "Ga", "As", "Ga", "As", "As", "In", "As", "In", "As", "In", "As", "In", "Ga", "As", "Ga", "As", "Ga", "As", "Ga", "As", "As", "As", "As", "As", "In", "In", "In", "In", "Ga", "Ga", "Ga", "As", "As", "Ga", "As", "As", "As", "As", "In", "As", "As", "In", "In", "In", "Ga", "Pt", "Pt", "Pt", "Pt", "Ga", "Pt", "Pt", "Ga", "Ga", "Pt", "Pt", "Pt", "Ga", "Pt", "Ga", "Ga", "Pt", "Ga", "Ga", "Pt", "Pt", "Pt", "Ga", "Pt", "Pt", "Pt", "Pt", "Pt", "Pt", "Ga", "Ga", "Ga", "Pt", "Pt", "Pt", "Ga", "Ga", "Ga", "Ga", "Ga", "Ga", "Pt", "Pt", "Pt", "Pt", "Pt", "Pt", "Pt", "Pt", "Pt", "Pt", "Pt", "Pt", "Ga", "Ga", "Ga", "Pt", "Pt", "Pt"], "cartesian_positions_angstrom": [[-1.368, -0.634, -17.377], [-7.688, -2.671, -17.314], [-2.347, -4.764, -17.151], [-8.397, -6.239, -17.121], [-3.988, -1.931, -17.24], [-4.236, -6.624, -17.194], [-6.219, -0.696, -17.008], [-5.602, -4.141, -17.124], [-6.476, -7.938, -16.964], [-9.829, -8.355, -17.068], [-11.638, -10.209, -17.16], [-8.733, -10.597, -16.797], [-5.969, -10.212, -16.013], [-8.163, -0.382, -15.366], [-1.745, -2.718, -15.887], [-3.278, -0.399, -15.323], [-8.215, -4.328, -15.507], [-3.974, -4.395, -15.189], [-10.426, -6.763, -15.234], [-4.136, -8.491, -15.456], [-6.36, -5.913, -15.13], [-10.266, -10.691, -14.473], [-6.81, -9.216, -13.763], [-4.217, -6.511, -13.788], [-8.298, -6.981, -13.804], [-5.978, -3.29, -13.631], [-8.209, -1.722, -13.39], [-4.168, -1.3, -13.233], [-2.263, -3.13, -13.328], [-10.381, -10.413, -11.702], [-8.238, -0.052, -11.486], [-6.208, -10.474, -11.5], [-8.248, -5.965, -11.473], [-6.206, -4.561, -11.347], [-4.155, -5.891, -11.272], [-4.182, 0.09, -11.246], [-2.032, -4.646, -11.278], [-8.288, -7.315, -9.393], [-8.299, -1.306, -9.334], [-10.373, -8.889, -9.492], [-4.155, -7.342, -9.314], [-6.232, -8.918, -9.385], [-4.158, -1.345, -9.263], [-6.247, -2.926, -9.306], [-2.053, -2.911, -9.302], [-8.309, -5.942, -7.285], [-8.295, 0.026, -7.25], [-4.146, -5.922, -7.26], [-4.16, 0.026, -7.227], [-10.378, -10.438, -7.33], [-6.229, -10.471, -7.274], [-6.233, -4.569, -7.269], [-2.068, -4.562, -7.265], [-8.308, -7.283, -5.193], [-10.385, -8.88, -5.193], [-4.154, -7.283, -5.193], [-6.231, -8.88, -5.193], [-4.154, -1.363, -5.193], [-6.231, -2.96, -5.193], [-8.308, -1.363, -5.193], [-2.077, -2.96, -5.193], [-8.308, -5.92, -3.116], [-10.385, -10.478, -3.116], [-4.154, -5.92, -3.116], [-6.231, -10.478, -3.116], [-4.154, 0.0, -3.116], [-6.231, -4.557, -3.116], [-8.308, 0.0, -3.116], [-2.077, -4.557, -3.116], [-8.308, -7.283, -1.038], [-10.385, -8.88, -1.038], [-4.154, -7.283, -1.038], [-6.231, -8.88, -1.038], [-4.154, -1.363, -1.038], [-6.231, -2.96, -1.038], [-8.308, -1.363, -1.038], [-2.077, -2.96, -1.038], [-8.308, -5.92, 1.038], [-10.385, -10.478, 1.038], [-4.154, -5.92, 1.038], [-6.231, -10.478, 1.038], [-4.154, 0.0, 1.038], [-6.231, -4.557, 1.038], [-8.308, 0.0, 1.038], [-2.077, -4.557, 1.038], [-8.308, -7.283, 3.116], [-10.385, -8.88, 3.116], [-4.154, -7.283, 3.116], [-6.231, -8.88, 3.116], [-4.154, -1.363, 3.116], [-6.231, -2.96, 3.116], [-8.308, -1.363, 3.116], [-2.077, -2.96, 3.116], [-8.308, -5.92, 5.193], [-10.385, -10.478, 5.193], [-4.154, -5.92, 5.193], [-6.231, -10.478, 5.193], [-4.154, 0.0, 5.193], [-6.231, -4.557, 5.193], [-8.308, 0.0, 5.193], [-2.077, -4.557, 5.193], [-8.309, -7.353, 7.189], [-4.17, -7.344, 7.213], [-8.317, -1.375, 7.26], [-4.124, -1.319, 7.304], [-6.193, -2.883, 7.217], [-2.086, -2.935, 7.249], [-10.403, -8.918, 7.307], [-6.238, -8.964, 7.353], [-8.27, -5.872, 9.1], [-4.174, -5.861, 9.143], [-8.376, -0.071, 9.342], [-6.202, -4.467, 9.277], [-2.062, -4.539, 9.32], [-4.16, -0.049, 9.443], [-10.434, -10.591, 9.402], [-6.242, -10.507, 9.543], [-7.493, -7.06, 11.086], [-4.073, -7.252, 11.178], [-2.092, -3.651, 11.793], [-8.494, -1.068, 11.825], [-4.348, -0.956, 11.923], [-5.864, -9.344, 11.961], [-5.876, -4.416, 11.916], [-10.641, -9.742, 11.855], [-10.178, -6.848, 12.302], [-8.394, -8.524, 12.802], [-8.119, -5.502, 12.881], [-2.275, -0.865, 13.432], [-4.186, -10.984, 13.354], [-8.145, -3.102, 13.533], [-4.195, -3.001, 13.344], [-6.425, -1.227, 13.404], [-8.211, -10.833, 13.656], [-4.166, -6.77, 13.66], [-2.304, -5.062, 14.134], [-10.903, -8.776, 14.423], [-5.409, -8.725, 14.691], [-6.822, -6.703, 14.81], [-8.563, -1.462, 15.382], [-10.875, -11.146, 15.436], [-2.498, -2.784, 15.379], [-4.456, -0.718, 15.407], [-5.904, -2.994, 15.366], [-5.805, -11.085, 15.442], [-4.667, -5.298, 15.609], [-7.896, -4.618, 15.549], [-8.127, -8.93, 15.465], [-9.763, -6.892, 15.551], [-8.304, -6.911, 17.547], [-4.165, -10.938, 17.488], [-4.181, -3.016, 17.326], [-2.093, -4.869, 17.023], [-6.236, -9.02, 17.428], [-6.47, -1.212, 17.314], [-8.387, -3.016, 17.378], [-4.209, -7.563, 16.714], [-8.334, -10.816, 17.175], [-6.32, -4.874, 17.766], [-10.353, -9.016, 17.225], [-2.283, -0.875, 17.316], [-2.473, -2.946, 19.27], [-6.271, -7.018, 19.089], [-10.652, -10.87, 19.2], [-5.914, -2.868, 19.259], [-10.214, -6.966, 19.177], [-6.131, -10.915, 19.232], [-8.738, -4.62, 19.257], [-4.01, -8.398, 19.148], [-4.42, -0.646, 19.15], [-8.631, -1.45, 19.287], [-3.878, -5.283, 19.109], [-8.349, -9.363, 19.239], [-8.293, -6.969, 20.872], [-4.267, -10.874, 20.982], [-4.152, -3.183, 21.189], [-2.145, -5.115, 21.354], [-6.141, -8.799, 20.886], [-6.489, -1.18, 21.069], [-8.35, -3.119, 21.23], [-4.24, -6.659, 21.178], [-8.471, -10.999, 21.192], [-6.254, -4.988, 20.706], [-10.383, -9.136, 21.153], [-2.383, -0.878, 21.122]]}, "structure_relaxed_in_r2scan": {"lattice_angstrom": [[-8.308, 0.0, 0.0], [-4.154, -11.84, 0.0], [3.89, 5.372, 40.145]], "species": ["Ga", "Pt", "Ga", "Pt", "Pt", "Pt", "Ga", "Ga", "Ga", "Ga", "Pt", "Pt", "Pt", "Pt", "Pt", "Ga", "Ga", "Pt", "Pt", "Ga", "Pt", "In", "In", "As", "As", "In", "As", "As", "In", "As", "Ga", "As", "Ga", "As", "Ga", "Ga", "As", "As", "As", "In", "As", "In", "As", "In", "In", "Ga", "Ga", "Ga", "Ga", "As", "As", "As", "As", "As", "In", "As", "In", "As", "In", "As", "In", "Ga", "As", "Ga", "As", "Ga", "As", "Ga", "As", "As", "In", "As", "In", "As", "In", "As", "In", "Ga", "As", "Ga", "As", "Ga", "As", "Ga", "As", "As", "In", "As", "In", "As", "In", "As", "In", "Ga", "As", "Ga", "As", "Ga", "As", "Ga", "As", "As", "As", "As", "As", "In", "In", "In", "In", "Ga", "Ga", "Ga", "As", "As", "Ga", "As", "As", "As", "As", "In", "As", "As", "In", "In", "In", "Ga", "Pt", "Pt", "Pt", "Pt", "Ga", "Pt", "Pt", "Ga", "Ga", "Pt", "Pt", "Pt", "Ga", "Pt", "Ga", "Ga", "Pt", "Ga", "Ga", "Pt", "Pt", "Pt", "Ga", "Pt", "Pt", "Pt", "Pt", "Pt", "Pt", "Ga", "Ga", "Ga", "Pt", "Pt", "Pt", "Ga", "Ga", "Ga", "Ga", "Ga", "Ga", "Pt", "Pt", "Pt", "Pt", "Pt", "Pt", "Pt", "Pt", "Pt", "Pt", "Pt", "Pt", "Ga", "Ga", "Ga", "Pt", "Pt", "Pt"], "cartesian_positions_angstrom": [[-1.248, -0.635, -17.359], [-7.692, -2.672, -17.38], [-2.353, -4.814, -17.149], [-8.45, -6.317, -17.121], [-4.088, -2.083, -17.187], [-4.252, -6.65, -17.192], [-6.233, -0.695, -17.029], [-5.658, -4.223, -17.158], [-6.492, -7.968, -16.928], [-9.845, -8.464, -17.017], [-11.678, -10.244, -17.173], [-8.665, -10.692, -16.868], [-5.983, -10.254, -16.009], [-8.134, -0.397, -15.308], [-1.749, -2.719, -15.941], [-3.264, -0.508, -15.352], [-8.191, -4.319, -15.572], [-3.986, -4.423, -15.215], [-10.465, -6.825, -15.213], [-4.177, -8.53, -15.449], [-6.398, -5.966, -15.127], [-10.208, -10.75, -14.498], [-6.837, -9.191, -13.783], [-4.232, -6.492, -13.792], [-8.354, -6.979, -13.79], [-5.987, -3.276, -13.658], [-8.182, -1.687, -13.29], [-4.17, -1.325, -13.216], [-2.219, -3.112, -13.361], [-10.366, -10.352, -11.674], [-8.184, -0.024, -11.448], [-6.191, -10.472, -11.519], [-8.258, -5.944, -11.465], [-6.21, -4.546, -11.353], [-4.157, -5.872, -11.287], [-4.189, 0.11, -11.257], [-2.041, -4.621, -11.286], [-8.287, -7.299, -9.38], [-8.291, -1.291, -9.308], [-10.372, -8.873, -9.468], [-4.155, -7.325, -9.318], [-6.23, -8.91, -9.411], [-4.153, -1.331, -9.267], [-6.241, -2.915, -9.314], [-2.048, -2.894, -9.314], [-8.304, -5.932, -7.288], [-8.293, 0.037, -7.24], [-4.147, -5.915, -7.269], [-4.152, 0.031, -7.23], [-10.374, -10.438, -7.318], [-6.225, -10.46, -7.282], [-6.23, -4.559, -7.269], [-2.067, -4.552, -7.272], [-8.308, -7.283, -5.193], [-10.385, -8.88, -5.193], [-4.154, -7.283, -5.193], [-6.231, -8.88, -5.193], [-4.154, -1.363, -5.193], [-6.231, -2.96, -5.193], [-8.308, -1.363, -5.193], [-2.077, -2.96, -5.193], [-8.308, -5.92, -3.116], [-10.385, -10.478, -3.116], [-4.154, -5.92, -3.116], [-6.231, -10.478, -3.116], [-4.154, 0.0, -3.116], [-6.231, -4.557, -3.116], [-8.308, 0.0, -3.116], [-2.077, -4.557, -3.116], [-8.308, -7.283, -1.038], [-10.385, -8.88, -1.038], [-4.154, -7.283, -1.038], [-6.231, -8.88, -1.038], [-4.154, -1.363, -1.038], [-6.231, -2.96, -1.038], [-8.308, -1.363, -1.038], [-2.077, -2.96, -1.038], [-8.308, -5.92, 1.038], [-10.385, -10.478, 1.038], [-4.154, -5.92, 1.038], [-6.231, -10.478, 1.038], [-4.154, 0.0, 1.038], [-6.231, -4.557, 1.038], [-8.308, 0.0, 1.038], [-2.077, -4.557, 1.038], [-8.308, -7.283, 3.116], [-10.385, -8.88, 3.116], [-4.154, -7.283, 3.116], [-6.231, -8.88, 3.116], [-4.154, -1.363, 3.116], [-6.231, -2.96, 3.116], [-8.308, -1.363, 3.116], [-2.077, -2.96, 3.116], [-8.308, -5.92, 5.193], [-10.385, -10.478, 5.193], [-4.154, -5.92, 5.193], [-6.231, -10.478, 5.193], [-4.154, 0.0, 5.193], [-6.231, -4.557, 5.193], [-8.308, 0.0, 5.193], [-2.077, -4.557, 5.193], [-8.318, -7.34, 7.191], [-4.166, -7.346, 7.204], [-8.307, -1.369, 7.259], [-4.131, -1.316, 7.296], [-6.195, -2.894, 7.235], [-2.082, -2.919, 7.246], [-10.398, -8.926, 7.326], [-6.243, -8.949, 7.349], [-8.325, -5.85, 9.118], [-4.196, -5.845, 9.127], [-8.368, -0.062, 9.347], [-6.226, -4.466, 9.297], [-2.097, -4.508, 9.311], [-4.176, -0.019, 9.422], [-10.441, -10.555, 9.454], [-6.24, -10.499, 9.521], [-7.53, -7.096, 11.046], [-4.022, -7.255, 11.156], [-2.033, -3.68, 11.819], [-8.507, -1.055, 11.812], [-4.287, -1.018, 11.89], [-5.766, -9.318, 11.906], [-5.793, -4.584, 11.939], [-10.474, -9.912, 12.007], [-10.188, -6.96, 12.429], [-8.31, -8.554, 12.82], [-8.159, -5.486, 12.829], [-2.262, -0.849, 13.4], [-4.172, -10.988, 13.421], [-7.956, -3.076, 13.394], [-4.226, -2.983, 13.342], [-6.35, -1.101, 13.335], [-8.078, -10.8, 13.763], [-4.232, -6.755, 13.646], [-2.39, -5.045, 14.126], [-10.979, -8.694, 14.519], [-5.543, -8.698, 14.613], [-6.845, -6.586, 14.888], [-8.52, -1.489, 15.318], [-10.851, -11.144, 15.507], [-2.463, -2.783, 15.35], [-4.439, -0.761, 15.392], [-5.924, -3.048, 15.388], [-5.685, -11.063, 15.53], [-4.658, -5.37, 15.672], [-8.085, -4.537, 15.477], [-8.199, -8.808, 15.496], [-9.736, -6.794, 15.58], [-8.304, -6.935, 17.628], [-4.141, -11.034, 17.636], [-4.152, -2.99, 17.327], [-2.155, -4.884, 17.086], [-6.238, -9.119, 17.358], [-6.48, -1.278, 17.297], [-8.423, -3.006, 17.377], [-4.174, -7.748, 16.611], [-8.314, -10.839, 17.129], [-6.404, -4.792, 17.677], [-10.308, -9.1, 17.244], [-2.277, -0.905, 17.307], [-2.489, -2.998, 19.306], [-6.204, -6.966, 19.012], [-10.592, -10.788, 19.251], [-5.834, -2.881, 19.285], [-10.279, -6.88, 19.148], [-6.169, -10.934, 19.257], [-8.743, -4.598, 19.283], [-4.005, -8.395, 19.079], [-4.442, -0.619, 19.131], [-8.649, -1.496, 19.298], [-4.012, -5.291, 19.09], [-8.293, -9.419, 19.241], [-8.294, -6.983, 20.797], [-4.286, -10.905, 20.952], [-4.11, -3.203, 21.255], [-2.226, -5.227, 21.315], [-6.099, -8.737, 20.856], [-6.496, -1.164, 21.05], [-8.295, -3.107, 21.244], [-4.219, -6.794, 21.154], [-8.491, -11.015, 21.222], [-6.276, -4.955, 20.722], [-10.411, -9.118, 21.167], [-2.396, -0.882, 21.122]]}}], "notes_on_the_results": {"notes": ["at electron barriers under 0.17 eV the Fermi level is inside r²SCAN's own conduction band, whose electrons may hold the barrier up", "the search could add or remove atoms at the chemical potentials given, as if from a reservoir, and the interface energy includes what that gained; had the two crystals been their only source, with pure elements left over or the alloy's proportions shifted, the same cells would give 0.64 J/m², or less if those elements reacted in turn", "the calculated gap is 0.2 to 0.4 eV narrower than the measured one"]}, "run_times": ["structure search with the learned potential PET-MAD, 4 runs (185 to 196 atoms): 921 to 1,543 s each on 16 vCPUs (AMD EPYC).", "r²SCAN relaxation in our DFT code, 4 runs (185 to 196 atoms): 214 to 565 s each on 60 vCPUs (AMD EPYC, Intel Xeon).", "r²SCAN single point in our DFT code (188 atoms): 1,207 s on 60 vCPUs (Intel Xeon).", "r²SCAN single point in our DFT code, 3 runs (185 to 196 atoms): 148 to 277 s each on 60 vCPUs (AMD EPYC, Intel Xeon)."]}